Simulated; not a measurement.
{"formula": "La3YCu2", "space_group": "Pmc2_1", "property": "optical response and colour of a metal", "method": {"name": "r²SCAN", "program": "dft", "known_error": "In our tests on 21 metals, its reflectance near 633 nm missed the measured one by 4 percentage points in the median, but by 19 to 28 in copper, TiN and AuAl₂, and in an earlier test by 38 in VN."}, "notes": ["The spectrum is that of independent particles, without local fields or spin–orbit coupling. The free electrons' damping isn't calculated, but taken as 0.1 eV. The transitions between bands are smeared by 0.1 eV, and their lifetimes, which would smooth peaks and dips, are left out.", "A reflectance is a flat surface's at normal incidence, and the colour is that of its mirror reflection in daylight. They and ε are means over polarisations. The film is free-standing and has that mean ε, and the sunlight is AM1.5G. The sphere is far smaller than the wavelength, and a value for a range is a mean over photon energy.", "r²SCAN puts the filled d bands of Cu too high, so any transitions from them begin too low, in a true metal by some tenths of an eV. r²SCAN misplaces the f levels of La, so the transitions from or to them are unreliable.", "The lowest plasmon is taken as the first energy at which ε₁ rises through zero with an ε₂ under 2, or under 5 if that zero is sharp. The strongest peak of energy loss can lie far higher. Over 8 eV ε₁ often grazes zero, so the plasmon can be many eV wide, and another zero could have counted. Its energy hasn't been tested against measurement."], "values": {"unscreened_plasma_energy_of_free_electrons_eV": 2.66, "least_unscreened_plasma_energy_over_polarisations_eV": 1.88, "polarisation_of_plasmon_and_onset": "along a", "lowest_plasmon_eV": 11.25, "interband_onset_eV": null, "reflectance_percent": {"450 nm": 57, "550 nm": 64, "633 nm": 63, "650 nm": 63}, "permittivity_at_633_nm": {"ε1": -7.5, "ε2": 23}, "interband_ε2": {"0.5 eV": 56, "0.75 eV": 47, "1 eV": 41, "1.25 eV": 40, "1.5 eV": 31, "2 eV": 22, "3 eV": 8.4, "5 eV": 6.0}, "plasmonic_quality_−ε1/ε2_at_633_nm": 0.33, "colour_CIELAB": {"L*": 84, "a*": -3, "b*": 6, "C*": 7}, "sunlight_absorbed_by_an_opaque_piece_percent": 38, "daylight_through_a_10_nm_film_percent": 23, "width_of_hyperbolic_range_eV": 0.0, "absorption_of_a_small_sphere_in_water_um2_per_um3": {"400 to 700 nm": 20, "700 to 1350 nm": 4.3}, "mean_interband_ε2_from_800_to_2500_nm": 42}, "structure": {"cell": {"a": 5.062, "b": 9.162, "c": 7.096}, "sites": [["La", "2a", 0, 0.0856, 0], ["La", "2a", 0, 0.3427, 0.3613], ["La", "2b", 0.5, 0.1577, 0.6425], ["Y", "2b", 0.5, 0.4234, 0.0087], ["Cu", "2a", 0, 0.3549, 0.7745], ["Cu", "2b", 0.5, 0.16, 0.234]], "relaxed_in": "r²SCAN", "starting_structure": "a calculated one from the Alexandria database"}, "ground_state": {"method": "r²SCAN", "program": "dft", "energy_above_hull_meV_per_atom": 23, "magnetic_order": "none"}, "notes_on_the_results": {"notes": ["The free electrons' plasma energy is 2.66 eV (3.0 along a, 1.9 along b and 2.9 along c). The plasmon is given for light polarised along a, where the crystal conducts best. That polarisation's ε₁ first rises through zero at 0.76 eV, but with an ε₂ of 37 that is too damped to count as a plasmon. The lowest zero that is sharp, or has little loss, is the plasmon at 11.25 eV.", "For light polarised along a, the ε₂ of the transitions between bands is already over 1 at 0.3 eV, the lowest energy that is looked at, so no onset is given. A clear window, in which it stays under 1 just above the plasmon, is looked for only where the plasmon lies under 5 eV.", "At 633 nm, depending on the polarisation, it reflects 62% along a, 65% along b and 61% along c, a contrast of 4 points.", "The absorption of a small sphere of it in water has no strong, clear peak between 0.5 and 5 eV, but rises to 89 μm² per μm³ by 5 eV. The sphere's plasmon needs ε₁ near −3.5 and a small ε₂.", "From 0.87 eV to 1.73 eV, ε₁ is negative for one polarisation and positive for another, and that is the widest of several such stretches. But to count as hyperbolic it has to be larger in size than ε₂ in both, and no such range is 0.05 eV wide. Within that stretch it comes nearest at 1.28 eV, where ε is 2.8 + 33i along a, −4.5 + 47i along b and −2.9 + 38i along c."]}, "run_times": {"this_property": ["r²SCAN single point with independent-particle optics (12 atoms, 200 k-points, 100-point k-mesh for the optics, 256 bands, k·p interpolation between the k-points): 8.3 min on 4 vCPUs (Intel Xeon)."]}}